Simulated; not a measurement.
{"formula": "Zn3BeS4", "space_group": "I-42m", "property": "point defect", "of": {"defect": "interstitial H"}, "method": {"name": "HSE06 supercell at one k-point, with the atoms held where r²SCAN left them after a search in PBEsol, and corrected for its size", "program": "VASP 6.6.1, with our DFT code for the band gap and the permittivities, and pydefect 0.10.1 for the correction", "known_error": "Hydrogen's levels were 0.09 eV from measured ones on average in eight semiconductors, though in wide gaps it came out deep where a shallow state is also seen."}, "notes": ["Charges from +1 to −1 were calculated, in a supercell of 48 atoms whose images lie 9.8 Å apart. There, at one mean-value k-point, away from Γ, VASP relaxed ten defect structures with PBEsol, and then, with r²SCAN, the best at each charge that the defect held. A relaxation stops, often at its first step in the second functional, once it is predicted to gain under 4 meV more in the first or 8 meV in the second, and that gain is counted. One that runs out of steps may have up to 50 meV left. The size correction (after Kumagai and Oba) uses a static permittivity of 8.2 to 8.3 by axis.", "Only its likeliest places were calculated, so a lower one may have been missed. Only the nearest neighbours are listed, so longer bonds may be left out.", "The remaining notes are on the crystal's structure and ground state.", "The gap in r²SCAN is typically 20 to 30% too narrow, by our tests."], "caution": "Some of these results are doubtful; see the notes after them.", "values": {"host_band_gap_eV": 4.0, "stable_charges": [1, -1], "transition_levels": [{"charges": "+1/-1", "above_valence_band_eV": 2.18, "below_conduction_band_eV": 1.82}]}, "structure": {"cell": {"a": 5.262, "c": 10.485}, "sites": [["Zn", "2a", 0, 0, 0], ["Zn", "4d", 0, 0.5, 0.25], ["Be", "2b", 0, 0, 0.5], ["S", "8i", 0.2329, 0.2329, 0.382]], "relaxed_in": "r²SCAN", "starting_structure": "a calculated one from the Alexandria database"}, "ground_state": {"method": "r²SCAN", "program": "our DFT code", "energy_above_hull_meV_per_atom": 12, "magnetic_order": "none"}, "notes_on_the_results": {"notes": ["VASP then ran HSE06 on three of the defect's structures and on the perfect cell, with the atoms held. Those are the states that were stable in r²SCAN or might become so, and the hybrid hasn't tested any other charge. The valence-band top is the perfect cell's highest level, moved by r²SCAN's step from its k-point to the true top, and the gap of 4.0 eV is HSE06's by our DFT code.", "As the Fermi level rises through the gap, the defect's charge goes from +1 to −1. (+1/−1) lies 2.18 eV above the valence-band top and 1.82 eV below the conduction-band bottom. It takes more than one electron at once (negative U), and there the charge 0 lies 0.61 eV higher.", "Counting from the valence-band top, the study from r²SCAN's energies, in the same gap, has (+1/−1) at 2.14 eV.", "At a charge of +1, it has 1 S at 1.35 Å. At a charge of −1, it has 1 Be at 1.41 Å and 1 Zn at 1.92 Å, and one Be atom has moved 0.9 Å towards it.", "HSE06 often makes so wide a gap too narrow, by a few tenths of an eV or, in the widest, by over 2 eV, so levels may lie further from one edge or both than is given, and one just inside the true gap may be missed."]}, "run_times": {"this_property": ["Our DFT code, r²SCAN single point (8 atoms, 75 k-points): 5 s on 4 vCPUs (AMD EPYC).", "Our DFT code, HSE06 single point with band energies (8 atoms, 32 k-points, bands at 1 k-point): 16 s on 16 vCPUs (AMD EPYC).", "Our DFT code, r²SCAN single point with band energies (8 atoms, 147 k-points, bands at 4 k-points): 6 s on 4 vCPUs (AMD EPYC).", "Our DFT code, r²SCAN DFPT Γ-point phonons, permittivity and Born charges with their ground state (8 atoms, 75 k-points, further k-points of its own for the field's response): 39 s on 4 vCPUs (AMD EPYC).", "pydefect, finite-size charge corrections, 12 runs: 1 to 3 s each on 4 vCPUs (AMD EPYC), summing to 23 s.", "Its runs, timed or not, include those on the perfect crystal, and the semilocal search for the defect's structures."]}}